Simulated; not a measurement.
{"formula": "Pd3Te2", "space_group": "R32", "property": "electron–phonon coupling and superconductivity", "method": {"name": "Harmonic phonons and their coupling to the electrons by linear response in r²SCAN, without spin–orbit coupling, and then the isotropic Eliashberg equations, with an assumed μ* of 0.13, the conventional value (arXiv:cond-mat/9604124), which we take at the phonons' root mean square energy", "program": "dft", "known_error": "In our tests on 39 superconductors it gave 0.3 to 5.5 times the measured transition temperature, and typically 1.3 times, on 20 its λ was typically 1.5 times the value inferred from experiment, and a few metals that hardly superconduct, or don't, got transitions of up to 12 K."}, "notes": ["The mesh of phonons stands for a supercell 14 Å wide. The electrons' smearing of 0.4 eV, with which the phonons were calculated, can hide a weak charge-density wave. For the sums over the Fermi surface, the phonons and their coupling were interpolated onto a much denser mesh.", "A transition temperature of zero means that none was found down to 0.1 K."], "caution": "Some of these results are doubtful; see the notes after them.", "values": {"electron_phonon_coupling_lambda": 0.2, "lambda_by_the_element_that_moves": {"Pd": 0.12, "Te": 0.08}, "three_lowest_branches_share_of_lambda_percent": 31, "most_strongly_coupled_share_of_the_zone_that_gives_half_of_lambda_percent": 44, "superconducting_temperature_K": 0.0, "superconducting_temperature_at_other_mu_star_K": {"0.10": 0, "0.16": 0}, "superconducting_temperature_anisotropic_K": 0.0, "sommerfeld_coefficient_with_phonon_enhancement_mJ_per_K2_per_mol_of_formula_units": 4.7, "states_of_both_spins_at_fermi_level_per_eV_per_atom": 0.33, "plasma_energy_eV": 3.7, "root_mean_square_fermi_speed_1e6_m_per_s": 0.59, "coupling_weighted_logarithmic_mean_phonon_energy_meV": 13, "coupling_weighted_root_mean_square_phonon_energy_meV": 15, "lambda_times_mean_square_phonon_energy_meV2": 47, "phonon_energy_below_which_half_of_lambda_lies_meV": 14, "highest_phonon_energy_meV": 25}, "structure": {"cell": {"a": 6.8, "c": 8.066}, "sites": [["Pd", "9d", 0.2451, 0, 0], ["Te", "6c", 0, 0, 0.2611]], "relaxed_in": "r²SCAN", "starting_structure": "a calculated one from the Open Quantum Materials Database"}, "ground_state": {"method": "r²SCAN", "program": "dft", "energy_above_hull_meV_per_atom": 0, "magnetic_order": "none"}, "notes_on_the_results": {"notes": ["With an eighth of the points on the mesh for the Fermi surface, λ comes out within 1%. The full mesh's density of states is within 3% of the converged one. The phonons' own mesh wasn't refined. The phonons were calculated directly at none of the wavevectors that would double the primitive cell, so an instability there could be missed."]}, "run_times": {"this_property": ["r²SCAN single point, 2 runs (5 atoms): 5 s (108 k-points) and 26 s (864 k-points) on 4 vCPUs (Intel Xeon).", "r²SCAN relaxation (5 atoms, 500 k-points, 2 steps): 20 s on 4 vCPUs (Intel Xeon).", "r²SCAN DFPT electron–phonon coupling with its ground state, Boltzmann resistivity and Eliashberg equations (5 atoms, 6×6×6 k-mesh, 3×3×3 q-mesh, 18×18×18 fine k- and q-mesh): 7.4 min on 60 vCPUs (Intel Xeon).", "Together these used 7.4 vCPU-hours."]}}